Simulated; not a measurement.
{"formula": "HfPd5P", "space_group": "P4/mmm", "property": "relaxed structure and formation energy", "method": {"name": "r²SCAN", "program": "dft", "known_error": "On alloys and other crystals with few anions or none in our tests, it missed measured formation enthalpies by 0.05 eV per atom and volumes by 1.5% on average. Its competing phases and elements may have used one too. Put on one zero, their energies agreed within 0.13 meV per atom in nine of ten, but about one magnetic run in fifty ended in another state."}, "notes": ["A learned potential took the relaxation's first steps, and DFT finished it. No distortion of lower symmetry was looked for, except any that an order of spins or orbitals brings, so the crystal may be unstable against one.", "The values with spin–orbit coupling rest on a further run, with no atom moved. All the others leave it out.", "The hull is built from a list of measured and predicted phases of these elements, in the same method. Most of those were relaxed by a learned potential and then loosely by DFT, which in a few left the potential's cell as it was.", "In our tests the cohesive energies of 22 transition metals missed by 0.4 eV per atom on average, and a compound carries its elements' errors in proportion.", "The states at the Fermi level are averaged over about 0.1 eV.", "A label such as Pd1 counts that element's sites, in the structure's order.", "Our list of phases has no other structure of this formula, so none was compared."], "values": {"formation_energy_eV_per_atom": -0.747, "energy_above_hull_meV_per_atom": 0, "cohesive_energy_eV_per_atom": 5.07, "band_gap_eV": 0.0, "states_at_fermi_level_per_eV_per_atom": 0.41, "unenhanced_sommerfeld_coefficient_mJ_per_K2_per_mol_of_atoms": 0.97, "density_g_per_cm3": 11.32, "volume_Å3_per_atom": 15.54, "magnetic_order": "none", "formation_energy_with_spin_orbit_eV_per_atom": -0.745, "band_gap_with_spin_orbit_eV": 0.0, "states_at_fermi_level_with_spin_orbit_per_eV_per_atom": 0.41, "dimensions_of_bonding": 3, "is_polar": false, "nearest_neighbours_Å": {"Pd–P": 2.45, "Hf–Pd": 2.81}, "neighbours": {"Hf": "12 Pd (4 at 2.81 and 8 at 2.83 Å) [cuboctahedron]", "Pd1": "4 Hf at 2.81 Å and 8 Pd at 2.83 Å [cuboctahedron]", "Pd2": "2 P at 2.45 Å (108° apart), 7 Pd (4 at 2.81, 2 at 2.83 and 1 at 2.86 Å) and 2 Hf at 2.83 Å", "P": "8 Pd at 2.45 Å [PPd₈ cube]"}, "shortest_distances_of_other_pairs_Å": {"Hf–Hf": 3.98}, "lowest_mixture_of_other_formulas": [{"formula": "HfPd3", "space_group": "P6_3/mmc", "share_of_atoms": 0.476, "formation_energy_eV_per_atom": -0.881, "structure_is_from": "the Materials Project"}, {"formula": "Pd3P", "space_group": "Pnma", "share_of_atoms": 0.476, "formation_energy_eV_per_atom": -0.509, "structure_is_from": "the Materials Project"}, {"formula": "HfP", "space_group": "P6_3/mmc", "share_of_atoms": 0.048, "formation_energy_eV_per_atom": -1.437, "structure_is_from": "the Materials Project"}], "energy_above_that_mixture_meV_per_atom": -16}, "structure": {"cell": {"a": 3.976, "c": 6.884}, "sites": [["Hf", "1a", 0, 0, 0], ["Pd", "1c", 0.5, 0.5, 0], ["Pd", "4i", 0, 0.5, 0.292], ["P", "1d", 0.5, 0.5, 0.5]], "relaxed_in": "r²SCAN", "before_relaxation": {"source": "a calculated one, made by putting other elements into a structure from the Materials Project or the Crystallography Open Database and relaxing it with the learned potential PET-OMat", "space_group": "P4/mmm", "cell": {"a": 4.01, "c": 6.892}, "sites": [["Hf", "1a", 0, 0, 0], ["Pd", "1c", 0.5, 0.5, 0], ["Pd", "4i", 0, 0.5, 0.291], ["P", "1d", 0.5, 0.5, 0.5]]}}, "notes_on_the_results": {"notes": ["The formation energy is relative to hcp Hf, fcc Pd (ferromagnetic in r²SCAN, unlike the real metal; the moments lower it by about 10 meV per atom) and black P (measured enthalpies usually start from red P or else from white P, which lies higher).", "The relaxed crystal is itself among the listed phases, one from Alexandria.", "No lower state came from starting with parallel spins."]}, "run_times": {"relaxation_and_ground_state": ["The learned potential PET-MAD, first guess at the structure, which DFT may not use (7 atoms): 11 s on 4 vCPUs (AMD EPYC).", "r²SCAN single point, 5 runs (7 atoms): from 8 s (96 k-points, spin-polarised) to 16 s (810 k-points) on 4 vCPUs (AMD EPYC), summing to 59 s.", "r²SCAN relaxation (7 atoms, 384 k-points, 5 steps): 15 s on 4 vCPUs (AMD EPYC).", "r²SCAN single point with band energies (7 atoms, 392 k-points, bands at 205 k-points): 14 s on 4 vCPUs (AMD EPYC).", "r²SCAN single point with density of states (7 atoms, 216 k-points, 1,728-point k-mesh for the density of states): 18 s on 4 vCPUs (AMD EPYC).", "r²SCAN+SOC single point with density of states (7 atoms, 216 k-points, 1,728-point k-mesh for the density of states): 20 s on 16 vCPUs (AMD EPYC).", "Together these used 13 vCPU-minutes."]}}